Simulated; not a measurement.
{"formula": "Cu2InAlSe4", "space_group": "I-42m", "property": "Seebeck coefficient against doping and temperature", "of": {"carriers": "electrons"}, "method": {"name": "Boltzmann equation at a constant relaxation time, on r²SCAN's bands with spin–orbit coupling", "program": "The DFT code and BoltzTraP2 26.3.1", "known_error": "In our tests on 18 doped crystals with gaps under 1 eV in r²SCAN, it missed 76 measured coefficients by 24 μV/K in the median, and nine in ten by under 100."}, "notes": ["BoltzTraP2 interpolated the bands from 151 k-points that symmetry leaves distinct, and misses further points near the edges by about 1 meV.", "The undoped values hang on the gap, and the coefficient above all on the assumption that electrons and holes have the same relaxation time. At 300 K they hold only for a perfect crystal, since a real one's defects can outnumber so few carriers.", "Each mass is that of one parabolic band with as many electrons and the same conductivity or Seebeck coefficient. Those are of the electrons alone, and count the undoped crystal's own among them.", "The values without an axis are for grains of all orientations side by side.", "While one sign of carrier conducts, the coefficient depends on how the relaxation time changes with energy, and not on its length. The second set of values has scattering in proportion to the density of states, which in doped crystals missed measurements by more, nearly always falling short, and sometimes had the wrong sign.", "Doping only moves the Fermi level in the static crystal's bands, which is crude at 10²¹ per cm³. Phonon drag and polarons are left out, and whether the crystal can be so doped or so heated isn't calculated.", "The remaining notes are on the crystal's structure and ground state.", "r²SCAN puts Cu's and Ag's filled d levels too high, so such a compound's gap is typically 0.6 to 1.1 eV too narrow, and can close."], "caution": "Some of these results are doubtful; see the notes after them.", "values": {"net_doping_per_cm3": [1e+18, 1e+19, 1e+20, 1e+21], "seebeck_coefficient_microvolt_per_K": {"300 K": [-204, -72, -29, null], "600 K": [-277, -136, -66, null], "900 K": [-179, -181, -104, null]}, "seebeck_coefficient_with_scattering_by_density_of_states_microvolt_per_K": {"300 K": [-145, -28, 11, null], "600 K": [-221, -69, 14, null], "900 K": [-184, -105, 6, null]}, "seebeck_coefficient_by_axis_microvolt_per_K": {"a": {"300 K": [-204, -72, -30, null], "600 K": [-277, -137, -70, null], "900 K": [-177, -184, -112, null]}, "c": {"300 K": [-203, -71, -25, null], "600 K": [-277, -133, -54, null], "900 K": [-182, -175, -83, null]}}, "conductivity_over_relaxation_time_1e18_per_ohm_m_s": {"300 K": [0.25, 1.9, 11, null], "600 K": [0.23, 1.8, 10, null], "900 K": [0.65, 1.7, 9.9, null]}, "conductivity_over_relaxation_time_by_axis_1e18_per_ohm_m_s": {"a": {"300 K": [0.26, 2.0, 11, null], "600 K": [0.24, 1.8, 11, null], "900 K": [0.69, 1.7, 11, null]}, "c": {"300 K": [0.22, 1.8, 9.0, null], "600 K": [0.21, 1.6, 8.7, null], "900 K": [0.58, 1.5, 8.0, null]}}, "undoped_seebeck_coefficient_microvolt_per_K": {"300 K": -518, "600 K": -246, "900 K": -160}, "undoped_seebeck_coefficient_with_scattering_by_density_of_states_microvolt_per_K": {"300 K": -661, "600 K": -311, "900 K": -196}, "undoped_seebeck_coefficient_by_axis_microvolt_per_K": {"a": {"300 K": -506, "600 K": -242, "900 K": -158}, "c": {"300 K": -546, "600 K": -257, "900 K": -167}}, "undoped_conductivity_over_relaxation_time_1e18_per_ohm_m_s": {"300 K": 0.00055, "600 K": 0.086, "900 K": 0.58}, "undoped_conductivity_over_relaxation_time_by_axis_1e18_per_ohm_m_s": {"a": {"300 K": 0.00058, "600 K": 0.09, "900 K": 0.61}, "c": {"300 K": 0.0005, "600 K": 0.078, "900 K": 0.51}}, "undoped_carriers_of_each_sign_per_cm3": {"300 K": 1900000000000000.0, "600 K": 3.6e+17, "900 K": 3e+18}, "fermi_level_above_the_conduction_band_bottom_eV": {"300 K": [0.02, 0.14, 0.45, null], "600 K": [-0.04, 0.12, 0.43, null], "900 K": [-0.03, 0.08, 0.39, null]}, "conductivity_mass_in_electron_masses": {"300 K": [0.11, 0.15, 0.26, null], "600 K": [0.14, 0.16, 0.27, null], "900 K": [0.17, 0.18, 0.28, null]}, "seebeck_mass_in_electron_masses": {"300 K": [0.099, 0.11, 0.21, null], "600 K": [0.11, 0.12, 0.24, null], "900 K": [0.13, 0.14, 0.27, null]}, "highest_power_factor_over_relaxation_time_1e10_W_per_m_K2_s": {"300 K": 1.4, "600 K": 6.6, "900 K": 16}, "doping_at_that_power_factor_per_cm3": {"300 K": 1e+20, "600 K": 2e+20, "900 K": 2e+20}, "seebeck_coefficient_at_that_power_factor_microvolt_per_K": {"300 K": -33, "600 K": -68, "900 K": -99}, "with_a_coefficient_of_at_least_100_microvolt_per_K": {"highest_power_factor_over_relaxation_time_1e10_W_per_m_K2_s": {"300 K": 1.1, "600 K": 3.3, "900 K": 14}, "doping_at_that_power_factor_per_cm3": {"300 K": 3e+18, "600 K": 1e+19, "900 K": 2e+20}, "seebeck_coefficient_at_that_power_factor_microvolt_per_K": {"300 K": -135, "600 K": -121, "900 K": -100}}, "gap_of_these_bands_eV": 0.4}, "structure": {"cell": {"a": 5.694, "c": 11.354}, "sites": [["Cu", "4d", 0, 0.5, 0.25], ["In", "2a", 0, 0, 0], ["Al", "2b", 0, 0, 0.5], ["Se", "8i", 0.2341, 0.2341, 0.3673]], "relaxed_in": "r²SCAN", "starting_structure": "a calculated one from the Alexandria database"}, "ground_state": {"method": "r²SCAN", "program": "dft", "energy_above_hull_meV_per_atom": 5, "magnetic_order": "none"}, "notes_on_the_results": {"notes": ["The undoped crystal's own electrons and holes change the coefficient by 10 μV/K or more up to 10¹⁸ per cm³ at 600 K and up to 10¹⁹ at 900 K, and the second set's often at heavier doping and lower temperature too. Those values hang on the gap, and on giving electrons and holes the same relaxation time. r²SCAN usually makes a gap too narrow. HSE06 gives these bands a gap of 1.14 eV.", "The bands have a gap of 0.40 eV, against a gap of 0.43 eV without spin–orbit coupling.", "Within 0.3 eV of their bottom, the conduction bands have minima at Γ (one valley).", "A null Seebeck coefficient at one doping is where the Fermi level would lie over 0.5 eV beyond the gap, which wasn't calculated.", "The highest power factor is sought among the dopings of 10¹⁷ to 10²¹ per cm³ that give the coefficient the carriers' own sign, and leave the Fermi level within 0.5 eV of the gap. At 300, 600 and 900 K it is still rising at one of those limits. At 300, 600 and 900 K its coefficient is under 100 μV/K in size, so the carriers' own conduction of heat would leave a poor thermoelectric."]}, "run_times": {"this_property": ["r²SCAN+SOC single point with band energies, 4 runs (8 atoms, 5×5×5 k-mesh): from 12 s (bands at 16 k-points) to 26 s (bands at 86 k-points) on 16 vCPUs (AMD EPYC), summing to 75 s.", "BoltzTraP2, band interpolation and Boltzmann transport (8 atoms, 12 bands, 151 irreducible k-points): 11 s on 4 vCPUs (AMD EPYC).", "BoltzTraP2, band interpolation and search for valleys (8 atoms, 12 bands, 151 irreducible k-points): 9 s on 4 vCPUs (AMD EPYC).", "Together these used 21 vCPU-minutes."]}}